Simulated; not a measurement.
{"formula": "Mg2TaPd8", "space_group": "C2/m", "property": "optical response and colour of a metal", "method": {"name": "r²SCAN", "program": "dft", "known_error": "In our tests on 21 metals, its reflectance near 633 nm missed the measured one by 4 percentage points in the median, but by 19 to 28 in copper, TiN and AuAl₂, and in an earlier test by 38 in VN."}, "notes": ["The spectrum is that of independent particles, without local fields or spin–orbit coupling. The free electrons' damping isn't calculated, but taken as 0.1 eV. The transitions between bands are smeared by 0.1 eV, and their lifetimes, which would smooth peaks and dips, are left out.", "A reflectance is a flat surface's at normal incidence, and the colour is that of its mirror reflection in daylight. They and ε are means over polarisations. The film is free-standing and has that mean ε, and the sunlight is AM1.5G. The sphere is far smaller than the wavelength, and a value for a range is a mean over photon energy. The dip is the lowest clear local minimum from 390 to 750 nm, and its place is only rough.", "The lowest plasmon is taken as the first energy at which ε₁ rises through zero with an ε₂ under 2, or under 5 if that zero is sharp."], "values": {"unscreened_plasma_energy_of_free_electrons_eV": 3.19, "least_unscreened_plasma_energy_over_polarisations_eV": 2.69, "polarisation_of_plasmon_and_onset": "in the direction in which the crystal conducts best", "lowest_plasmon_eV": null, "interband_onset_eV": null, "reflectance_percent": {"450 nm": 62, "550 nm": 59, "633 nm": 59, "650 nm": 58}, "permittivity_at_633_nm": {"ε1": 0.93, "ε2": 28}, "dip_in_reflectance": {"wavelength_nm": 690, "reflectance_percent": 58}, "interband_ε2": {"0.5 eV": 78, "0.75 eV": 43, "1 eV": 40, "1.25 eV": 35, "1.5 eV": 30, "2 eV": 27, "3 eV": 16, "5 eV": 5.3}, "colour_CIELAB": {"L*": 82, "a*": -1, "b*": -2, "C*": 3}, "sunlight_absorbed_by_an_opaque_piece_percent": 38, "daylight_through_a_10_nm_film_percent": 15, "width_of_hyperbolic_range_eV": 0.0, "absorption_of_a_small_sphere_in_water_um2_per_um3": {"400 to 700 nm": 12, "700 to 1350 nm": 4.2}, "mean_interband_ε2_from_800_to_2500_nm": 41}, "structure": {"cell": {"a": 14.105, "b": 3.997, "c": 6.246, "beta": 106.58}, "sites": [["Mg", "4i", 0.279, 0, 0.3493], ["Ta", "2a", 0, 0, 0], ["Pd", "4i", 0.0932, 0, 0.4487], ["Pd", "4i", 0.1786, 0, 0.9163], ["Pd", "4i", 0.3633, 0, 0.8211], ["Pd", "4i", 0.4588, 0, 0.2716]], "relaxed_in": "r²SCAN", "starting_structure": "a calculated one from the Alexandria database"}, "ground_state": {"method": "r²SCAN", "program": "dft", "energy_above_hull_meV_per_atom": 79, "magnetic_order": "none"}, "notes_on_the_results": {"notes": ["The free electrons' plasma energy is 3.19 eV (3.6 at 3° from c, 3.2 nearly perpendicular to the bc plane and 2.7 along b). The plasmon is given for light polarised in the direction in which the crystal conducts best. That polarisation's ε₁ first rises through zero at 1.58 eV, but with an ε₂ of 26 that is too damped to count as a plasmon. That polarisation has no plasmon up to 24 eV.", "For light polarised in the direction in which the crystal conducts best, the ε₂ of the transitions between bands is already over 1 at 0.3 eV, the lowest energy that is looked at, so no onset is given.", "At 633 nm, by axis, ε is −3.9 + 27i along b, 2.7 + 25i at 25° from c and 4.0 + 32i at 41° from a. Depending on the polarisation, the reflectance runs from 56 to 61%, a contrast of 5 points.", "The absorption of a small sphere of it in water has no strong, clear peak between 0.5 and 5 eV, but rises to 98 μm² per μm³ by 5 eV. The sphere's plasmon needs ε₁ near −3.5 and a small ε₂.", "From 0.67 eV to 2.32 eV, ε₁ is negative for one polarisation and positive for another. But to count as hyperbolic it has to be larger in size than ε₂ in both, and no such range is 0.05 eV wide. Within that stretch it comes nearest at 0.96 eV, where ε is −13 + 46i at 24° from c and 11 + 35i at 40° from a."]}, "run_times": {"this_property": ["r²SCAN single point with independent-particle optics (11 atoms, 392 k-points, 196-point k-mesh for the optics, 187 bands, k·p interpolation between the k-points): 1.9 min on 16 vCPUs (Intel Xeon)."]}}